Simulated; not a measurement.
{"formula": "RbNaOsO4", "space_group": "I-4", "property": "band gap", "method": {"name": "HSE06, without phonons or spin–orbit coupling, but for the values that name the coupling", "program": "dft", "known_error": "In our tests on 13 compounds of Ru, Rh or Os without moments, to which it gave under 2.3 eV, HSE06's gap was always wider than the measured one, by 0.35 eV on average."}, "notes": ["If this gap lies between the filled and the empty d levels of Os, excitations within that shell can absorb light far below it.", "The change that spin–orbit coupling makes to the gap is from HSE06 made self-consistent with it.", "Coordinates of k are in the reciprocal axes of the conventional cell."], "structure": {"cell": {"a": 6.183, "c": 7.692}, "sites": [["Rb", "2a", 0, 0, 0], ["Na", "2b", 0, 0, 0.5], ["Os", "2c", 0, 0.5, 0.25], ["O", "8g", 0.1391, 0.2661, 0.3232]], "relaxed_in": "r²SCAN", "starting_structure": "a calculated one from the Alexandria database"}, "values": {"band_gap_eV": 2.59, "gap_type": "indirect", "valence_top_at": "zone-boundary point k = (0.5, 0.5, 0)", "conduction_bottom_at": "zone-boundary point k = (0, 0, 1)", "least_direct_gap_eV": 2.75, "least_direct_gap_at": "zone-boundary point k = (0, 0, 1)", "band_gap_with_spin_orbit_eV": 2.57, "least_direct_gap_with_spin_orbit_eV": 2.74}, "ground_state": {"method": "r²SCAN", "program": "dft", "energy_above_hull_meV_per_atom": 95, "band_gap_eV": 1.48, "band_gap_with_spin_orbit_eV": 1.45, "magnetic_order": "none"}, "run_times": {"this_property": ["HSE06 single point with band energies, 2 runs (7 atoms): 14 s (3×3×3 k-mesh, bands at 3 k-points) and 16 s (108 k-points, bands at 2 k-points) on 16 vCPUs (Intel Xeon).", "HSE06+SOC single point with band energies (7 atoms, 3×3×3 k-mesh, bands at 3 k-points): 37 s on 16 vCPUs (Intel Xeon).", "Together these used 18 vCPU-minutes."]}}